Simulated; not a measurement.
{"formula": "YPd2Zn4", "space_group": "P4_2/mnm", "property": "plasma frequency and Fermi velocity", "method": {"name": "r²SCAN", "program": "The DFT code and BoltzTraP2 26.3.1", "known_error": "In our tests on 28 metals, its plasma frequencies missed the measured ones by 13% in the median and were mostly too high, most of all in the magnets Fe and FeSn, at 1.7 and 2.6 times the measured."}, "notes": ["BoltzTraP2 interpolated the bands from 3913 irreducible k-points. The sums over the Fermi surface are at 300 K, without spin–orbit coupling. The plasma frequency is Drude's, unscreened. All electrons are taken to have one mean free path λ, which isn't calculated. Correlations that make electrons heavier are left out."], "structure": {"cell": {"a": 7.373, "c": 4.273}, "sites": [["Y", "2a", 0, 0, 0], ["Pd", "4f", 0.2814, 0.2814, 0], ["Zn", "8i", 0.1444, 0.5995, 0]], "relaxed_in": "r²SCAN", "starting_structure": "a calculated one from the Alexandria database"}, "values": {"plasma_frequency_eV": 5.23, "rms_fermi_velocity_1e5_m_per_s": 7.22, "resistivity_times_mean_free_path_1e-16_ohm_m2": 13.6, "lowest_plasma_frequency_eV": 4.68, "highest_plasma_frequency_eV": 6.18, "resistivity_times_mean_free_path_along_best_axis_1e-16_ohm_m2": 10.3, "resistivity_times_mean_free_path_along_worst_axis_1e-16_ohm_m2": 16.3}, "ground_state": {"method": "r²SCAN", "program": "dft", "energy_above_hull_meV_per_atom": 30, "magnetic_order": "none"}, "notes_on_the_results": {"notes": ["The plasma frequency is 4.68 eV in the ab plane and 6.18 along c, with a root mean square of 5.23. On their own k-mesh, these sums have 0.33 states per eV and atom at the Fermi level.", "The resistivity times λ is 16.3 × 10⁻¹⁶ Ω m² in the ab plane and 10.3 along c, with a harmonic mean of 13.6."]}, "run_times": {"this_property": ["r²SCAN single point with band energies, 15 runs (14 atoms, 192 k-points): from 11 s (bands at 48 k-points) to 53 s (bands at 978 k-points) on 16 vCPUs (AMD EPYC), summing to 6.6 min.", "BoltzTraP2, band interpolation and Boltzmann transport, 5 runs (14 atoms, 8 bands): from 6 s (48 irreducible k-points) to 25 s (1,500 irreducible k-points) on 4 vCPUs (AMD EPYC), summing to 56 s.", "BoltzTraP2, band interpolation and Boltzmann transport (14 atoms, 8 bands, 3,913 irreducible k-points): 84 s on 32 vCPUs (AMD EPYC).", "Together these used 2.6 vCPU-hours."]}}